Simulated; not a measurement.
{"formula": "In3TaO7", "space_group": "P-1", "property": "quasiparticle band gap", "method": {"name": "G₀W₀ from r²SCAN, without phonons or spin–orbit coupling, but for the values that name the coupling", "program": "dft", "known_error": "In our tests on 47 oxides of early transition metals, G₀W₀ from r²SCAN was nearly always too wide: by 0.3 eV on average against ten band gaps, and by 1.2 against 37 edges of absorption. With Ti, V or Cr that is probably partly because our basis is incomplete."}, "notes": ["For the gap with spin–orbit coupling, each band edge is moved as the coupling moves it in r²SCAN.", "Excitons absorb light below this gap: by some tens of meV in a covalent semiconductor, by up to several tenths of an eV in an oxide, and by 1 to 4 eV where molecular ions or separate groups, such as NO₂⁻ or VO₄³⁻, hold them.", "The DFT code gives the quasiparticle levels, and our own scripts extrapolate them in plane waves and k-points and interpolate them onto a denser mesh of k-points.", "Coordinates of k are in the reciprocal axes of the conventional cell."], "caution": "The crystal's structure or ground state is in some doubt; see the notes after the results.", "structure": {"cell": {"a": 6.223, "b": 6.208, "c": 7.402, "alpha": 89.04, "beta": 73.77, "gamma": 81.52}, "sites": [["In", "2i", 0.0059, 0.536, 0.2541], ["In", "2i", 0.4524, 0.2628, 0.8995], ["In", "2i", 0.468, 0.2737, 0.3813], ["Ta", "1a", 0, 0, 0], ["Ta", "1b", 0, 0, 0.5], ["O", "2i", 0.0533, 0.9033, 0.2358], ["O", "2i", 0.0576, 0.2922, 0.0301], ["O", "2i", 0.0913, 0.2907, 0.4412], ["O", "2i", 0.3195, 0.901, 0.4732], ["O", "2i", 0.3409, 0.4368, 0.6693], ["O", "2i", 0.3558, 0.4787, 0.1609], ["O", "2i", 0.3571, 0.933, 0.8883]], "relaxed_in": "r²SCAN", "starting_structure": "a calculated one from the Alexandria database"}, "values": {"band_gap_eV": 3.24, "gap_type": "indirect, but nearly direct", "valence_top_at": "zone-boundary point k = (0.5, 0.5, 0)", "conduction_bottom_at": "Γ", "least_direct_gap_eV": 3.31, "least_direct_gap_at": "Γ", "numerical_error_eV": 0.08, "quasiparticle_weight_at_valence_top": 0.75, "quasiparticle_weight_at_conduction_bottom": 0.82, "gap_between_the_same_states_in_r²SCAN_eV": 2.18, "gap_between_the_same_states_with_bare_exchange_eV": 11.0, "band_gap_with_spin_orbit_eV": 3.24, "least_direct_gap_with_spin_orbit_eV": 3.3}, "ground_state": {"method": "r²SCAN", "program": "dft", "energy_above_hull_meV_per_atom": 99, "band_gap_eV": 2.16, "band_gap_with_spin_orbit_eV": 2.15, "magnetic_order": "none"}, "notes_on_the_results": {"notes": ["In r²SCAN the valence-band top lies elsewhere, at Γ. G₀W₀ puts the band there 0.07 eV below its own top.", "On 18 k-points, with the screening and the empty bands cut off at 100 eV, G₀W₀'s gap is an unconverged 2.88 eV. Extrapolating the mesh, from 12 and 18 points, changes that by −0.03 eV. Extrapolating the basis, by runs with harder PAW files and cutoffs of up to 260 eV on a coarser mesh, and by a remainder that is fitted to higher cutoffs in small cells, changes it by +0.39 eV. An edge lies between the mesh's points, where the correction is interpolated. The numerical error is about ±0.08 eV, mostly from the basis.", "Spin–orbit coupling changes r²SCAN's gap by under 0.02 eV.", "The remaining notes are on the crystal's structure and ground state.", "Learned potentials relaxed some other structures of this formula and put them higher, and DFT didn't calculate them, so one may still be lower."]}, "run_times": {"this_property": ["G₀W₀@r²SCAN quasiparticle energies with their ground state, 3 runs (22 atoms): from 20 s (18 k-points, 710 bands, 100 eV screening cutoff) to 31 s (2 k-points, 2,716 bands, 260 eV screening cutoff) on 16 vCPUs, summing to 72 s.", "G₀W₀@r²SCAN quasiparticle energies with their ground state, 3 runs (22 atoms, 2 k-points): from 20 s (710 bands, 100 eV screening cutoff) to 92 s (1,438 bands, 165 eV screening cutoff) on 4 vCPUs (Intel Xeon), summing to 2.8 min.", "r²SCAN single point with band energies (22 atoms, 36 k-points, bands at 13 k-points): 24 s on 4 vCPUs (Intel Xeon Platinum 8124M).", "r²SCAN+SOC single point with band energies (22 atoms, 36 k-points, with a search for the band edges over many further k-points): 16 s on 16 vCPUs (AMD EPYC).", "Together these used 36 vCPU-minutes."]}}